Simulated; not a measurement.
{"formula": "NiCu2Au", "space_group": "I-4m2", "property": "Mössbauer parameters", "of": {"nucleus": "197Au"}, "method": {"name": "r²SCAN", "program": "dft", "known_error": "Those of linear gold(I) were 11 to 38% too small, and those of square-planar gold(III) up to 1.9 mm/s off, most of all where the measured one is near zero."}, "notes": ["Spin–orbit coupling is left out, which can move the gradients at and beside Au. In our tests it moved some heavy elements' by next to nothing, and Bi's in Bi₂Se₃ by over half.", "The line was fitted to shifts from −1.47 to +2.45 mm/s, so one outside that range may be further off."], "structure": {"cell": {"a": 3.727, "c": 7.328}, "sites": [["Ni", "2a", 0, 0, 0], ["Cu", "2b", 0, 0, 0.5], ["Cu", "2c", 0, 0.5, 0.25], ["Au", "2d", 0, 0.5, 0.75]], "relaxed_in": "r²SCAN", "starting_structure": "a calculated one from the Alexandria database"}, "values": {"sites": {"Au": {"isomer_shift_mm_per_s": null, "quadrupole_splitting_mm_per_s": -0.43, "Vzz_1e21_V_per_m2": -4.08, "asymmetry": 0, "Vzz_axis": "along c"}}}, "ground_state": {"method": "r²SCAN", "program": "dft", "energy_above_hull_meV_per_atom": 67, "magnetic_order": "none"}, "notes_on_the_results": {"notes": ["The parameters are for atoms at rest. Velocities are for the γ ray of 77.3 keV. The splitting has the sign of eQVzz, for the ground level's tabulated quadrupole moment Q of +547 mb (Stone, IAEA, INDC(NDS)-0833, 2021).", "At Au the isomer shift comes out as +3.03 mm/s.", "By Löwdin's projections in the DFT code, Au's d orbitals hold 9.72 electrons, and dxy + dx²−y² − (dxz + dyz)/2 − dz² is 0.00, with z along the axis of Vzz. These counts move charge from anions to cations, so they compare only between sites with like neighbours, and to about 0.03 electron. A positive imbalance makes Vzz more positive, but uneven p orbitals, which aren't counted, often outweigh it.", "The isomer shift is against a source in Pt, from the density at the nucleus by a straight line that is fitted to the measured shifts of 12 sites. It misses those by nearly a fifth of their range, so the shift isn't given as a value."]}, "run_times": {"this_property": ["r²SCAN single point with electric field gradients (4 atoms, 21,296 k-points): 3.1 min on 4 vCPUs (Intel Xeon).", "r²SCAN single point with electric field gradients on a coarser k-mesh as a check (4 atoms, 7,776 k-points): 36 s on 4 vCPUs (Intel Xeon).", "r²SCAN single point (4 atoms, 4,500 k-points): 51 s on 4 vCPUs (Intel Xeon).", "Together these used 18 vCPU-minutes."]}}